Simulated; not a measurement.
{"formula": "In5BrCl4", "space_group": "I4/m", "property": "electric field gradients and quadrupole couplings", "method": {"name": "r²SCAN+rVV10", "program": "dft", "known_error": "In our tests on 74 crystals, 83 quadrupole couplings of various elements lay typically 10% from the measured ones, and within 25% four times in five, though small ones can be far off."}, "notes": ["The gradients are for atoms at rest. Vzz is the tensor's principal value of largest size. A coupling is the size of eQVzz/h, for the isotope's tabulated quadrupole moment Q (Stone, IAEA, INDC(NDS)-0833, 2021). A site's number counts its element's sites in the structure's order.", "Spin–orbit coupling is left out, which can move the gradients at and beside In. In our tests it moved some heavy elements' by next to nothing, and Bi's in Bi₂Se₃ by over half.", "The remaining notes are on the crystal's structure and ground state.", "The gap of a halide in r²SCAN+rVV10 is typically 25 to 35% too narrow, by our tests."], "caution": "Some of these results are doubtful; see the notes after them.", "values": {"sites": {"In1": {"Vzz_1e21_V_per_m2": -3.71, "asymmetry": 0.0, "isotope": "115In", "quadrupole_coupling_size_MHz": 69.3, "highest_NQR_line_MHz": 11.6}, "In2": {"Vzz_1e21_V_per_m2": -6.67, "asymmetry": 0.28, "isotope": "115In", "quadrupole_coupling_size_MHz": 124, "highest_NQR_line_MHz": 20.6}, "Br": {"Vzz_1e21_V_per_m2": -2.38, "asymmetry": 0.0, "isotope": "79Br", "quadrupole_coupling_size_MHz": 17.8, "highest_NQR_line_MHz": 8.89}, "Cl": {"Vzz_1e21_V_per_m2": -2.19, "asymmetry": 0.87, "Vzz_axis": "at right angles to c", "isotope": "35Cl", "quadrupole_coupling_size_MHz": 4.32, "highest_NQR_line_MHz": 2.42}}}, "structure": {"cell": {"a": 10.121, "c": 6.221}, "sites": [["In", "2a", 0, 0, 0], ["In", "8h", 0.1807, 0.4014, 0], ["Br", "2b", 0, 0, 0.5], ["Cl", "8h", 0.1381, 0.7276, 0]], "relaxed_in": "r²SCAN+rVV10", "starting_structure": "a calculated one from the Alexandria database"}, "ground_state": {"method": "r²SCAN+rVV10", "program": "dft", "energy_above_hull_meV_per_atom": 85, "magnetic_order": "none"}, "notes_on_the_results": {"notes": ["By Löwdin's projections, Cl's p orbital along the axis of Vzz holds 1.83 electrons, and the two across it 1.79 each on average. These counts move charge from anions to cations, so they compare only between sites with like neighbours, and to about 0.03 electron. In our tests an imbalance of under 0.2 electron followed the gradient poorly.", "Where the asymmetry is near 1, Vzz's sign and axis say little."]}, "run_times": {"this_property": ["r²SCAN+rVV10 single point with electric field gradients (10 atoms, 160 k-points): 38 s on 4 vCPUs (Intel Xeon).", "r²SCAN+rVV10 single point (10 atoms, 160 k-points): 46 s on 4 vCPUs (Intel Xeon).", "Together these used 5.6 vCPU-minutes."]}}